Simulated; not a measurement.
{"formula": "W2MoSe4S2", "space_group": "P3m1", "property": "Seebeck coefficient against doping and temperature", "of": {"carriers": "electrons"}, "method": {"name": "Boltzmann equation at a constant relaxation time, on HSE06's bands with spin–orbit coupling, as our own script fitted them to its levels and r²SCAN's", "program": "The DFT code and BoltzTraP2 26.3.1", "known_error": "In our tests on 16 doped crystals with gaps under 1 eV in r²SCAN, it missed 66 measured coefficients by 20 μV/K in the median, and nine in ten by under 70. Our checks add no k-points between the lines that a note describes, so a value can occasionally be off by several times what they show, above all where many bands cross near an edge, as in a supercell."}, "notes": ["Each mass is that of one parabolic band with as many electrons and the same conductivity or Seebeck coefficient. Those are of the electrons alone, and count the undoped crystal's own among them.", "While one sign of carrier conducts, the coefficient depends on how the relaxation time changes with energy, and not on its length. The second set of values has scattering in proportion to the density of states, which in doped crystals missed measurements by more, nearly always falling short, and sometimes had the wrong sign.", "Doping only moves the Fermi level in the static crystal's bands, which is crude at 10²¹ per cm³. Phonon drag and polarons are left out, and whether the crystal can be so doped or so heated isn't calculated.", "The remaining notes are on the crystal's structure and ground state.", "With spin–orbit coupling a gap in r²SCAN+rVV10 is usually too narrow, so it needn't be nearer the real one than the gap without."], "caution": "Some of these results are doubtful; see the notes after them.", "structure": {"cell": {"a": 3.254, "c": 19.984}, "sites": [["W", "1a", 0, 0, 0], ["W", "1b", "1/3", "2/3", 0.32], ["Mo", "1a", 0, 0, 0.6505], ["Se", "1a", 0, 0, 0.2358], ["Se", "1a", 0, 0, 0.4042], ["Se", "1b", "1/3", "2/3", 0.5667], ["Se", "1b", "1/3", "2/3", 0.7344], ["S", "1b", "1/3", "2/3", 0.0768], ["S", "1b", "1/3", "2/3", 0.9232]], "relaxed_in": "r²SCAN+rVV10", "starting_structure": "a calculated one from the Alexandria database"}, "values": {"net_doping_per_cm3": [1e+18, 1e+19, 1e+20, 1e+21], "seebeck_coefficient_microvolt_per_K": {"300 K": [-443, -248, -73, null], "600 K": [-512, -314, -124, null], "900 K": [-477, -355, -164, -76]}, "seebeck_coefficient_with_scattering_by_density_of_states_microvolt_per_K": {"300 K": [-412, -222, -64, null], "600 K": [-492, -296, -109, null], "900 K": [-456, -331, -137, 42]}, "seebeck_coefficient_by_axis_microvolt_per_K": {"a": {"300 K": [-443, -248, -73, null], "600 K": [-512, -314, -124, null], "900 K": [-477, -354, -163, -71]}, "c": {"300 K": [null, null, null, null], "600 K": [null, null, null, null], "900 K": [null, null, null, null]}}, "conductivity_over_relaxation_time_1e18_per_ohm_m_s": {"300 K": [0.076, 0.74, 6.7, null], "600 K": [0.069, 0.68, 6.4, null], "900 K": [0.075, 0.64, 6.0, 38]}, "conductivity_over_relaxation_time_by_axis_1e18_per_ohm_m_s": {"a": {"300 K": [0.11, 1.1, 10, null], "600 K": [0.1, 1.0, 9.6, null], "900 K": [0.11, 0.96, 9.0, 54]}, "c": {"300 K": [null, null, null, null], "600 K": [null, null, null, null], "900 K": [null, null, null, null]}}, "undoped_seebeck_coefficient_microvolt_per_K": {"600 K": -200, "900 K": -164}, "undoped_seebeck_coefficient_with_scattering_by_density_of_states_microvolt_per_K": {"600 K": -139, "900 K": -166}, "undoped_seebeck_coefficient_by_axis_microvolt_per_K": {"a": {"600 K": -201, "900 K": -165}, "c": {"600 K": null, "900 K": null}}, "undoped_conductivity_over_relaxation_time_1e18_per_ohm_m_s": {"600 K": 0.0014, "900 K": 0.034}, "undoped_conductivity_over_relaxation_time_by_axis_1e18_per_ohm_m_s": {"a": {"600 K": 0.0022, "900 K": 0.051}, "c": {"600 K": null, "900 K": null}}, "undoped_carriers_of_each_sign_per_cm3": {"600 K": 1.3e+16, "900 K": 3.4e+17}, "fermi_level_above_the_conduction_band_bottom_eV": {"300 K": [-0.07, -0.01, 0.1, null], "600 K": [-0.2, -0.07, 0.09, null], "900 K": [-0.33, -0.15, 0.06, 0.48]}, "conductivity_mass_in_electron_masses": {"300 K": [0.37, 0.38, 0.42, null], "600 K": [0.41, 0.41, 0.44, null], "900 K": [0.44, 0.44, 0.47, 0.75]}, "seebeck_mass_in_electron_masses": {"300 K": [0.68, 0.67, 0.54, null], "600 K": [0.58, 0.57, 0.51, null], "900 K": [0.53, 0.53, 0.5, 0.88]}, "highest_power_factor_over_relaxation_time_1e10_W_per_m_K2_s": {"300 K": 5.5, "600 K": 12, "900 K": 22}, "doping_at_that_power_factor_per_cm3": {"300 K": 3e+19, "600 K": 9e+20, "900 K": 1e+21}, "seebeck_coefficient_at_that_power_factor_microvolt_per_K": {"300 K": -164, "600 K": -57, "900 K": -76}, "with_a_coefficient_of_at_least_100_microvolt_per_K": {"highest_power_factor_over_relaxation_time_1e10_W_per_m_K2_s": {"600 K": 11, "900 K": 16}, "doping_at_that_power_factor_per_cm3": {"600 K": 6e+19, "900 K": 1e+20}, "seebeck_coefficient_at_that_power_factor_microvolt_per_K": {"600 K": -170, "900 K": -164}}, "gap_of_these_bands_eV": 0.84}, "ground_state": {"method": "r²SCAN+rVV10", "program": "dft", "energy_above_hull_meV_per_atom": 21, "magnetic_order": "none"}, "notes_on_the_results": {"notes": ["The bands are r²SCAN's, corrected by a fit to HSE06's own levels at 35 k-points. Near the edges the fit misses a point that is left out of it by about 1 meV, on average.", "The bands have a gap of 0.84 eV, against a gap of 0.63 eV in r²SCAN with spin–orbit coupling. HSE06 was made self-consistent on a thin k-mesh, which can widen a narrow gap by about 0.05 eV.", "The sums count the calculated bands' states within 1.2 eV of the band edges, with BoltzTraP2's limit on the Fermi function's argument (fd._FD_XMAX) set to 60. For the second set, our script finds the mean squared velocity at each energy in bins of 0.005 meV, on up to eight randomly shifted k-meshes.", "BoltzTraP2 interpolated the bands from 212 k-points that symmetry leaves distinct, and misses further points near the edges by about 5 meV. The crystal's lattice planes lie up to 20.0 Å apart, so each k-point near a band edge was put on a line of 16 across the zone, at right angles to those planes. As a check, the sums were repeated with lines of half as many, and with a Fourier series that is smoother from one line to the next, each time with other random shifts. That changes the given tables of Seebeck coefficients and conductivities by 5% or less, with a coefficient's size taken as at least 86 μV/K and at most 500. Any that it changes by over 5%, or doesn't give, is null, as is an axis's coefficient wherever its conductivity is. So is any mass or power factor that rests on one, or itself changes by over 10%, or whose best doping isn't settled. The values along an axis are null wherever it conducts under 2% as well as the best, since the fit's errors of a few meV can exceed the bands' own dispersion along it.", "The undoped crystal's own electrons and holes change the coefficient by 10 μV/K or more up to 10¹⁸ per cm³ at 900 K, and the second set's often at heavier doping and lower temperature too. Those values hang on the gap, and on giving electrons and holes the same relaxation time.", "The undoped values hang on the gap, and the coefficient above all on the assumption that electrons and holes have the same relaxation time. At 600 K they hold only for a perfect crystal, since a real one's defects can outnumber so few carriers. At 300 K so few carriers cross the gap that they aren't given.", "A Seebeck coefficient is also null where the Fermi level would lie over 0.5 eV beyond the gap, which wasn't calculated.", "The values without an axis are for grains of all orientations side by side. It can conduct under 5% as well along c as it does at best, so the coefficient there is of little use, and a few carriers of the other sign can set it.", "The highest power factor is sought among the dopings of 10¹⁷ to 10²¹ per cm³ that give the coefficient the carriers' own sign, and leave the Fermi level within 0.5 eV of the gap. At 600 and 900 K it is still rising at one of those limits. At 600 and 900 K its coefficient is under 100 μV/K in size, so the carriers' own conduction of heat would leave a poor thermoelectric.", "The remaining notes are on the crystal's structure and ground state.", "At its size, the gap in r²SCAN+rVV10 is typically 20 to 40% too narrow, by our tests, and can be under half the real one."]}, "run_times": {"this_property": ["r²SCAN single point, 2 runs (9 atoms): 11 s (98 k-points) and 17 s (288 k-points) on 4 vCPUs (AMD EPYC).", "r²SCAN single point with band energies, 3 runs (9 atoms, 144 k-points): from 11 s (bands at 9 k-points) to 30 s (bands at 105 k-points) on 4 vCPUs (AMD EPYC), summing to 59 s.", "r²SCAN+SOC single point with band energies, 4 runs (9 atoms, 144 k-points): from 11 s (bands at 10 k-points) to 23 s (bands at 42 k-points) on 16 vCPUs (AMD EPYC), summing to 67 s.", "Gaussian-process model of a hybrid's correction to the bands, 3 runs: 1 s each on 4 vCPUs (Intel Xeon), summing to 3 s.", "HSE06+SOC single point with band energies, 2 runs (9 atoms, 25 k-points, light settings): 2.6 min (bands at 12 k-points) and 4.4 min (bands at 18 k-points) on 16 vCPUs (AMD EPYC).", "r²SCAN+SOC single point with band energies, 2 runs (9 atoms, 144 k-points, bands at 80 k-points): 45 s each on 16 vCPUs (Intel Xeon).", "BoltzTraP2, band interpolation and Boltzmann transport, 3 runs (9 atoms, 12 bands): from 11 s (116 irreducible k-points) to 24 s (212 irreducible k-points) on 4 vCPUs (AMD EPYC), summing to 54 s.", "Together these used 2.7 vCPU-hours."]}}